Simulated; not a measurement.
{"formula": "Mg5Ni9P7", "space_group": "P-6", "property": "Bader charges", "method": {"name": "r²SCAN, with Bader's analysis of the density", "program": "our DFT code", "known_error": "In our tests on over 100 crystals, our DFT code's and VASP's mean charges of an element differed by 0.01 e in the median, and by about 0.3 e at most, in perchlorates, where our DFT code's match a calculation with all the electrons."}, "notes": ["Sites are numbered by element in the order of the structure's list, and are given only where an element's atoms differ by 0.05 e or more.", "A Bader charge is not an oxidation state: in a salt it's usually smaller, and in an alloy it also counts how the atoms share the space.", "Our own script averages the atoms' charges, and gives any maximum of the density on a bond between two like atoms of a non-metal or metalloid to those atoms.", "Electrons between the atoms, as in an electride, count as an atom's unless the density has a maximum there."], "structure": {"cell": {"a": 9.229, "c": 3.637}, "sites": [["Mg", "1a", 0, 0, 0], ["Mg", "1d", "1/3", "2/3", 0.5], ["Mg", "3j", 0.4394, 0.2126, 0], ["Ni", "3j", 0.1152, 0.727, 0], ["Ni", "3k", 0.027, 0.261, 0.5], ["Ni", "3k", 0.5022, 0.461, 0.5], ["P", "1f", "2/3", "1/3", 0.5], ["P", "3j", 0.0903, 0.4711, 0], ["P", "3k", 0.2403, 0.2204, 0.5]], "relaxed_in": "r²SCAN", "starting_structure": "a calculated one from the Materials Project"}, "values": {"mean_charges_e": {"Mg": 1.67, "Ni": -0.08, "P": -1.09}, "charges_of_unlike_sites_e": {"Ni1": -0.01, "Ni2": -0.11, "Ni3": -0.11, "P1": -1.7, "P2": -0.94, "P3": -1.05}, "mean_basin_volumes_Å3": {"Mg": 5.3, "Ni": 12.4, "P": 18.6}}, "ground_state": {"method": "r²SCAN", "program": "our DFT code", "energy_above_hull_meV_per_atom": 3, "magnetic_order": "none"}, "run_times": {"this_property": ["Our DFT code, r²SCAN single point with Bader charges (21 atoms, 504 k-points): 46 s on 16 vCPUs (AMD EPYC)."]}}